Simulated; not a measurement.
{"material": "β-Al₀.₇₅Ga₁.₂₅O₃/β-In₀.₂₅Ga₁.₇₅O₃ on β-Ga₂O₃(010)", "family": "junctions of β-Ga₂O₃'s alloys", "design": {"substrate": "beta-Ga2O3", "face": "010", "first": "beta-Al0.75Ga1.25O3", "second": "beta-In0.25Ga1.75O3"}, "junction": "β-Al₀.₇₅Ga₁.₂₅O₃/β-In₀.₂₅Ga₁.₇₅O₃ on β-Ga₂O₃(010)", "structure": "β-gallia", "substrate": "β-Ga₂O₃", "face": "(010)", "method": {"program": "dft", "version": "0.2.0 for most permittivities and relaxations of superlattices", "settings": "PAW at 520 eV. Each layer is relaxed in r²SCAN as a strained bulk crystal. Its band edges are those of a dielectric-dependent hybrid, which is PBE0 with its share of exact exchange set once to the inverse of the layer's electronic permittivity in r²SCAN. r²SCAN adds the shifts from a finer k-mesh and from spin–orbit coupling. The potentials at the atoms of an r²SCAN superlattice line up the two layers, whose middles are held while the interfaces relax, and the barriers are the mean of its two interfaces'."}, "check_against_measurements": {"summary": "The barrier for electrons was compared with 10 measured junctions of β-(Al,Ga)₂O₃ on β-Ga₂O₃ (Bhuiyan et al., 2020, 2021 and 2023; Wakabayashi et al., 2018), each a valence offset from photoemission plus measured gaps, with up to 52% Al, which was rounded to eighths. Its mean error was 0.07 eV in a value and 0.12 eV in a change between two junctions, but nine of the ten come from one laboratory and are uncertain by 0.15 to 0.2 eV, and four are on (100), which isn't offered here since its calculated value depends by up to 0.2 eV on where the alloy's cell is cut. The barrier for holes, on which the type of alignment rests, failed its check, and the face's effect, alloys with In or more Al, other substrates and the gaps are unchecked.", "properties": {"barrier for electrons": {"bar": "met", "least_change_taken_as_resolved": "0.2 eV"}}, "failed": {"barrier for holes": "an error in a change of 0.133 eV, against a bar of 0.06 and 0.125 for predicting no change"}}, "warnings": "An alloy is one small ordered cell, the interfaces are undoped, and the atoms don't vibrate. Whether a layer could be grown, or would relax its strain, separate or take another structure, is untested.", "definitions": "The barrier for electrons is the second layer's conduction edge less the first's, and that for holes is the first's valence edge less the second's. Of the four methods, the last is the result, and the only one that the check against measurements speaks of. The substrate only sets the lattice in the plane. Strain is positive under tension, against a lattice that in an alloy is interpolated linearly between calculated ones.", "barriers_from_the_first_layer_into_the_second_eV": {"r²SCAN": {"electrons": -0.928, "holes": 0.29}, "HSE06": {"electrons": -0.906, "holes": 0.254}, "dielectric-dependent hybrid": {"electrons": -1.01, "holes": 0.074}, "that hybrid with spin–orbit coupling": {"electrons": -1.009, "holes": 0.074}}, "calculated_alignment": "between straddling and staggered, as one barrier is under 0.1 eV", "layers": [{"material": "β-Al₀.₇₅Ga₁.₂₅O₃", "is_an_ordered_model_of_an_alloy": true, "strains_along_the_cell_vectors_in_the_plane_percent": [1.24, 1.39], "principal_strains_in_the_plane_percent": [1.22, 1.45], "strain_along_the_growth_percent": -1.25, "mean_bonds_A": {"Al–O": 1.943, "Ga–O": 1.996, "Ga–O in tetrahedra": 1.851}, "electronic_permittivity_r2scan": 3.47, "share_of_exact_exchange": 0.288, "orbitals_of_the_edges_r2scan": {"valence": {"O 2p": 0.985, "Ga 4p": 0.005}, "conduction": {"O 2s": 0.302, "O 2p": 0.054, "Al 3s": 0.13, "Ga 4s": 0.495, "Ga 4p": 0.018}}, "gap_eV": {"r²SCAN": 3.505, "HSE06": 4.651, "dielectric-dependent hybrid": 5.781, "that hybrid with spin–orbit coupling": 5.781}, "structure_before_relaxing_A": {"symbols": ["O", "O", "O", "O", "O", "O", "O", "O", "O", "O", "O", "O", "Al", "Al", "Al", "Ga", "Ga", "Ga", "Ga", "Ga"], "cell": [[5.809, 0.0, 0.0], [-2.925066, 11.899769, 0.0], [0.0, 0.0, 2.967325]], "positions": [[0.156354, 1.963462, 0.0], [2.764431, 2.05866, 0.0], [0.04208, 5.902285, 0.0], [2.841854, 5.997484, 0.0], [0.119503, 9.841109, 0.0], [2.72758, 9.936307, 0.0], [4.304387, 0.047599, 1.483662], [1.582036, 3.891225, 1.483662], [4.190113, 3.986423, 1.483662], [-1.306179, 7.913346, 1.483662], [1.301898, 8.008545, 1.483662], [-1.420453, 11.85217, 1.483662], [2.990452, 4.045922, 0.0], [-0.106518, 7.853848, 0.0], [1.356015, 1.903963, 1.483662], [1.527919, 9.995806, 1.483662], [4.354899, 1.070979, 0.0], [-1.470965, 10.82879, 0.0], [-0.008432, 4.878905, 1.483662], [2.892366, 7.020864, 1.483662]]}, "structure_after_relaxing_A": {"symbols": ["O", "O", "O", "O", "O", "O", "O", "O", "O", "O", "O", "O", "Al", "Al", "Al", "Ga", "Ga", "Ga", "Ga", "Ga"], "cell": [[5.809, 0.0, 0.0], [-2.925066, 11.899769, 0.0], [0.0, 0.0, 2.95376]], "positions": [[0.21836, 1.962715, 0.0], [2.754704, 2.111545, -0.0], [0.033759, 5.935364, -0.0], [2.833933, 5.91884, 0.0], [0.085036, 9.783703, 0.0], [2.744145, 9.946777, -0.0], [4.305986, 0.058262, 1.47688], [1.589529, 3.864084, 1.47688], [4.138182, 4.002829, 1.47688], [-1.268801, 7.844284, 1.47688], [1.271935, 7.977441, 1.47688], [-1.406892, 11.941722, 1.47688], [2.953981, 4.054633, -0.0], [-0.094406, 7.811038, 0.0], [1.396392, 1.922382, 1.47688], [1.501408, 10.006443, 1.47688], [4.375224, 1.144055, -0.0], [-1.46109, 10.853336, -0.0], [-0.026263, 4.848927, 1.47688], [2.89422, 7.009311, 1.47688]]}}, {"material": "β-In₀.₂₅Ga₁.₇₅O₃", "is_an_ordered_model_of_an_alloy": true, "strains_along_the_cell_vectors_in_the_plane_percent": [-0.89, -1.46], "principal_strains_in_the_plane_percent": [-1.8, -0.75], "strain_along_the_growth_percent": 0.91, "mean_bonds_A": {"In–O": 2.131, "Ga–O": 2.003, "Ga–O in tetrahedra": 1.841}, "electronic_permittivity_r2scan": 3.8, "share_of_exact_exchange": 0.263, "orbitals_of_the_edges_r2scan": {"valence": {"O 2p": 0.984, "Ga 3d": 0.012}, "conduction": {"O 2s": 0.313, "O 2p": 0.016, "In 5s": 0.104, "Ga 4s": 0.558, "Ga 4p": 0.008}}, "gap_eV": {"r²SCAN": 2.866, "HSE06": 3.999, "dielectric-dependent hybrid": 4.845, "that hybrid with spin–orbit coupling": 4.846}, "structure_before_relaxing_A": {"symbols": ["O", "O", "O", "O", "O", "O", "O", "O", "O", "O", "O", "O", "In", "Ga", "Ga", "Ga", "Ga", "Ga", "Ga", "Ga"], "cell": [[5.809, 0.0, 0.0], [-2.925066, 11.899769, 0.0], [0.0, 0.0, 3.109887]], "positions": [[0.156354, 1.963462, 0.0], [2.764431, 2.05866, 0.0], [0.04208, 5.902285, 0.0], [2.841854, 5.997484, 0.0], [0.119503, 9.841109, 0.0], [2.72758, 9.936307, 0.0], [4.304387, 0.047599, 1.554943], [1.582036, 3.891225, 1.554943], [4.190113, 3.986423, 1.554943], [-1.306179, 7.913346, 1.554943], [1.301898, 8.008545, 1.554943], [-1.420453, 11.85217, 1.554943], [2.990452, 4.045922, 0.0], [-0.106518, 7.853848, 0.0], [1.356015, 1.903963, 1.554943], [1.527919, 9.995806, 1.554943], [4.354899, 1.070979, 0.0], [-1.470965, 10.82879, 0.0], [-0.008432, 4.878905, 1.554943], [2.892366, 7.020864, 1.554943]]}, "structure_after_relaxing_A": {"symbols": ["O", "O", "O", "O", "O", "O", "O", "O", "O", "O", "O", "O", "In", "Ga", "Ga", "Ga", "Ga", "Ga", "Ga", "Ga"], "cell": [[5.809, 0.0, 0.0], [-2.925066, 11.899769, 0.0], [0.0, 0.0, 3.114015]], "positions": [[0.124388, 1.845906, 0.0], [2.699925, 1.914198, 0.0], [0.081473, 5.960516, -0.0], [2.884806, 6.1848, -0.0], [0.124481, 9.860143, -0.0], [2.716073, 9.915965, 0.0], [4.298058, 0.012219, 1.557008], [1.491757, 3.828511, 1.557008], [4.354042, 3.953221, 1.557008], [-1.255547, 7.968567, 1.557008], [1.29488, 8.059449, 1.557008], [-1.4658, 11.780909, 1.557008], [2.986466, 4.070566, -0.0], [-0.081876, 7.893461, -0.0], [1.287049, 1.800405, 1.557008], [1.520232, 10.016515, 1.557008], [4.311477, 0.996902, 0.0], [-1.484358, 10.798468, 0.0], [0.034155, 4.96661, 1.557008], [2.917659, 7.170362, 1.557008]]}}], "superlattice": {"thicknesses_A": {"β-Al₀.₇₅Ga₁.₂₅O₃": 10.3, "β-In₀.₂₅Ga₁.₇₅O₃": 10.9}, "atoms_held": [2, 5, 9, 12, 16, 19, 22, 25, 29, 32, 36, 39, 44, 47, 50, 53, 58, 61, 64, 67, 71, 74, 78, 81, 85, 88, 93, 96, 100, 103, 107, 110, 113, 116, 121, 124, 127, 130, 135, 138], "structure_before_relaxing_A": {"symbols": ["O", "O", "O", "O", "O", "O", "O", "O", "O", "O", "O", "O", "O", "O", "O", "O", "O", "O", "O", "O", "O", "O", "O", "O", "O", "O", "O", "O", "O", "O", "O", "O", "O", "O", "O", "O", "O", "O", "O", "O", "O", "O", "Al", "Al", "Al", "Al", "Al", "Al", "Al", "Al", "Al", "Al", "Ga", "Ga", "Ga", "Ga", "Ga", "Ga", "Ga", "Ga", "Ga", "Ga", "Ga", "Ga", "Ga", "Ga", "Ga", "Ga", "Ga", "Ga", "O", "O", "O", "O", "O", "O", "O", "O", "O", "O", "O", "O", "O", "O", "O", "O", "O", "O", "O", "O", "O", "O", "O", "O", "O", "O", "O", "O", "O", "O", "O", "O", "O", "O", "O", "O", "O", "O", "O", "O", "O", "O", "In", "In", "In", "Ga", "Ga", "Ga", "Ga", "Ga", "Ga", "Ga", "Ga", "Ga", "Ga", "Ga", "Ga", "Ga", "Ga", "Ga", "Ga", "Ga", "Ga", "Ga", "Ga", "Ga", "Ga", "Ga", "Ga", "Ga"], "cell": [[5.809, 0.0, 0.0], [-2.925066, 11.899769, 0.0], [0.0, 0.0, 21.237212]], "positions": [[0.21836, 1.962715, 0.0], [0.21836, 1.962715, 2.95376], [0.21836, 1.962715, 5.90752], [0.21836, 1.962715, 8.86128], [2.754704, 2.111545, 2.95376], [2.754704, 2.111545, 5.90752], [2.754704, 2.111545, 8.86128], [0.033759, 5.935364, 0.0], [0.033759, 5.935364, 2.95376], [0.033759, 5.935364, 5.90752], [0.033759, 5.935364, 8.86128], [2.833933, 5.91884, 2.95376], [2.833933, 5.91884, 5.90752], [2.833933, 5.91884, 8.86128], [0.085036, 9.783703, 0.0], [0.085036, 9.783703, 2.95376], [0.085036, 9.783703, 5.90752], [0.085036, 9.783703, 8.86128], [2.744145, 9.946777, 2.95376], [2.744145, 9.946777, 5.90752], [2.744145, 9.946777, 8.86128], [4.305986, 0.058262, 1.47688], [4.305986, 0.058262, 4.43064], [4.305986, 0.058262, 7.3844], [1.589529, 3.864084, 1.47688], [1.589529, 3.864084, 4.43064], [1.589529, 3.864084, 7.3844], [1.589529, 3.864084, 10.33816], [4.138182, 4.002829, 1.47688], [4.138182, 4.002829, 4.43064], [4.138182, 4.002829, 7.3844], [-1.268801, 7.844284, 1.47688], [-1.268801, 7.844284, 4.43064], [-1.268801, 7.844284, 7.3844], [-1.268801, 7.844284, 10.33816], [1.271935, 7.977441, 1.47688], [1.271935, 7.977441, 4.43064], [1.271935, 7.977441, 7.3844], [1.518174, 0.041953, 1.47688], [1.518174, 0.041953, 4.43064], [1.518174, 0.041953, 7.3844], [1.518174, 0.041953, 10.33816], [2.953981, 4.054633, 0.0], [2.953981, 4.054633, 2.95376], [2.953981, 4.054633, 5.90752], [2.953981, 4.054633, 8.86128], [-0.094406, 7.811038, 2.95376], [-0.094406, 7.811038, 5.90752], [-0.094406, 7.811038, 8.86128], [1.396392, 1.922382, 1.47688], [1.396392, 1.922382, 4.43064], [1.396392, 1.922382, 7.3844], [1.501408, 10.006443, 1.47688], [1.501408, 10.006443, 4.43064], [1.501408, 10.006443, 7.3844], [1.501408, 10.006443, 10.33816], [4.375224, 1.144055, 0.0], [4.375224, 1.144055, 2.95376], [4.375224, 1.144055, 5.90752], [4.375224, 1.144055, 8.86128], [-1.46109, 10.853336, 2.95376], [-1.46109, 10.853336, 5.90752], [-1.46109, 10.853336, 8.86128], [-0.026263, 4.848927, 1.47688], [-0.026263, 4.848927, 4.43064], [-0.026263, 4.848927, 7.3844], [2.89422, 7.009311, 1.47688], [2.89422, 7.009311, 4.43064], [2.89422, 7.009311, 7.3844], [2.89422, 7.009311, 10.33816], [0.124388, 1.845906, 11.895167], [0.124388, 1.845906, 15.009182], [0.124388, 1.845906, 18.123197], [2.699925, 1.914198, 11.895167], [2.699925, 1.914198, 15.009182], [2.699925, 1.914198, 18.123197], [2.699925, 1.914198, -0.0], [0.081473, 5.960516, 11.895167], [0.081473, 5.960516, 15.009182], [0.081473, 5.960516, 18.123197], [2.884806, 6.1848, 11.895167], [2.884806, 6.1848, 15.009182], [2.884806, 6.1848, 18.123197], [2.884806, 6.1848, -0.0], [0.124481, 9.860143, 11.895167], [0.124481, 9.860143, 15.009182], [0.124481, 9.860143, 18.123197], [2.716073, 9.915965, 11.895167], [2.716073, 9.915965, 15.009182], [2.716073, 9.915965, 18.123197], [2.716073, 9.915965, -0.0], [4.298058, 0.012219, 10.33816], [4.298058, 0.012219, 13.452175], [4.298058, 0.012219, 16.56619], [4.298058, 0.012219, 19.680205], [1.491757, 3.828511, 13.452175], [1.491757, 3.828511, 16.56619], [1.491757, 3.828511, 19.680205], [4.354042, 3.953221, 10.33816], [4.354042, 3.953221, 13.452175], [4.354042, 3.953221, 16.56619], [4.354042, 3.953221, 19.680205], [-1.255547, 7.968567, 13.452175], [-1.255547, 7.968567, 16.56619], [-1.255547, 7.968567, 19.680205], [1.29488, 8.059449, 10.33816], [1.29488, 8.059449, 13.452175], [1.29488, 8.059449, 16.56619], [1.29488, 8.059449, 19.680205], [-1.4658, 11.780909, 13.452175], [-1.4658, 11.780909, 16.56619], [-1.4658, 11.780909, 19.680205], [2.986466, 4.070566, 11.895167], [2.986466, 4.070566, 15.009182], [2.986466, 4.070566, 18.123197], [-0.081876, 7.893461, 11.895167], [-0.081876, 7.893461, 15.009182], [-0.081876, 7.893461, 18.123197], [-0.081876, 7.893461, -0.0], [1.287049, 1.800405, 10.33816], [1.287049, 1.800405, 13.452175], [1.287049, 1.800405, 16.56619], [1.287049, 1.800405, 19.680205], [1.520232, 10.016515, 13.452175], [1.520232, 10.016515, 16.56619], [1.520232, 10.016515, 19.680205], [4.311477, 0.996902, 11.895167], [4.311477, 0.996902, 15.009182], [4.311477, 0.996902, 18.123197], [-1.484358, 10.798468, 11.895167], [-1.484358, 10.798468, 15.009182], [-1.484358, 10.798468, 18.123197], [-1.484358, 10.798468, -0.0], [0.034155, 4.96661, 10.33816], [0.034155, 4.96661, 13.452175], [0.034155, 4.96661, 16.56619], [0.034155, 4.96661, 19.680205], [2.917659, 7.170362, 13.452175], [2.917659, 7.170362, 16.56619], [2.917659, 7.170362, 19.680205]]}, "structure_after_relaxing_A": {"symbols": ["O", "O", "O", "O", "O", "O", "O", "O", "O", "O", "O", "O", "O", "O", "O", "O", "O", "O", "O", "O", "O", "O", "O", "O", "O", "O", "O", "O", "O", "O", "O", "O", "O", "O", "O", "O", "O", "O", "O", "O", "O", "O", "Al", "Al", "Al", "Al", "Al", "Al", "Al", "Al", "Al", "Al", "Ga", "Ga", "Ga", "Ga", "Ga", "Ga", "Ga", "Ga", "Ga", "Ga", "Ga", "Ga", "Ga", "Ga", "Ga", "Ga", "Ga", "Ga", "O", "O", "O", "O", "O", "O", "O", "O", "O", "O", "O", "O", "O", "O", "O", "O", "O", "O", "O", "O", "O", "O", "O", "O", "O", "O", "O", "O", "O", "O", "O", "O", "O", "O", "O", "O", "O", "O", "O", "O", "O", "O", "In", "In", "In", "Ga", "Ga", "Ga", "Ga", "Ga", "Ga", "Ga", "Ga", "Ga", "Ga", "Ga", "Ga", "Ga", "Ga", "Ga", "Ga", "Ga", "Ga", "Ga", "Ga", "Ga", "Ga", "Ga", "Ga", "Ga"], "cell": [[5.809, 0.0, 0.0], [-2.925066, 11.899769, 0.0], [0.0, 0.0, 21.237212]], "positions": [[0.190705, 1.909522, 0.013499], [0.222632, 1.949384, 2.944429], [0.21836, 1.962715, 5.90752], [0.187417, 1.916335, 8.812868], [2.756882, 2.105554, 2.947152], [2.754704, 2.111545, 5.90752], [2.763684, 2.098431, 8.816704], [0.05332, 5.928073, -0.029571], [0.03282, 5.933761, 2.944788], [0.033759, 5.935364, 5.90752], [0.054468, 5.982099, 8.854971], [2.822799, 5.916978, 2.947995], [2.833933, 5.91884, 5.90752], [2.843362, 5.93928, 8.897805], [0.106953, 9.837676, -0.039588], [0.086379, 9.785467, 2.94914], [0.085036, 9.783703, 5.90752], [0.091913, 9.787875, 8.861777], [2.741042, 9.965427, 2.945262], [2.744145, 9.946777, 5.90752], [2.728989, 9.93393, 8.883419], [4.302802, 0.047109, 1.452726], [4.305986, 0.058262, 4.43064], [4.29888, 0.044843, 7.380148], [1.586233, 3.86216, 1.464978], [1.589529, 3.864084, 4.43064], [1.589739, 3.870359, 7.376571], [1.555643, 3.870845, 10.239515], [4.127803, 4.028292, 1.49105], [4.138182, 4.002829, 4.43064], [4.140892, 4.02538, 7.352961], [-1.30321, 7.860942, 1.514302], [-1.268801, 7.844284, 4.43064], [-1.271241, 7.853324, 7.380827], [-1.267229, 7.900356, 10.314586], [1.291094, 7.993314, 1.505049], [1.271935, 7.977441, 4.43064], [1.276137, 7.980679, 7.378097], [1.517983, 0.021395, 1.44422], [1.518174, 0.041953, 4.43064], [1.516763, 0.020258, 7.399272], [1.486909, -0.06828, 10.398378], [2.956659, 4.046927, 0.022025], [2.952759, 4.052498, 2.96131], [2.953981, 4.054633, 5.90752], [2.958046, 4.05141, 8.805143], [-0.091493, 7.816377, 2.962343], [-0.094406, 7.811038, 5.90752], [-0.081576, 7.844743, 8.847447], [1.399149, 1.90278, 1.464058], [1.396392, 1.922382, 4.43064], [1.398649, 1.902085, 7.377941], [1.513869, 10.008825, 1.452779], [1.501408, 10.006443, 4.43064], [1.502504, 10.006747, 7.388148], [1.506029, 10.006585, 10.386957], [4.348681, 1.105362, -0.050005], [4.377727, 1.128913, 2.936891], [4.375224, 1.144055, 5.90752], [4.349322, 1.107925, 8.875262], [-1.456143, 10.855525, 2.942648], [-1.46109, 10.853336, 5.90752], [-1.469615, 10.817206, 8.873188], [-0.028401, 4.849198, 1.462073], [-0.026263, 4.848927, 4.43064], [-0.022818, 4.863026, 7.392481], [2.882434, 6.988721, 1.455327], [2.89422, 7.009311, 4.43064], [2.896705, 7.006231, 7.392689], [2.899955, 7.086445, 10.350217], [0.122921, 1.910781, 11.902745], [0.124388, 1.845906, 15.009182], [0.122247, 1.903084, 18.133728], [2.711367, 1.93911, 11.910348], [2.699925, 1.914198, 15.009182], [2.709002, 1.929095, 18.120172], [2.764625, 2.098793, 0.012785], [0.044101, 5.907289, 11.888992], [0.081473, 5.960516, 15.009182], [0.039875, 5.904725, 18.153778], [2.866709, 6.171811, 11.936822], [2.884806, 6.1848, 15.009182], [2.85809, 6.153161, 18.090161], [2.843483, 5.945707, -0.072674], [0.115254, 9.838574, 11.893918], [0.124481, 9.860143, 15.009182], [0.11848, 9.845556, 18.137534], [2.717574, 9.914064, 11.917871], [2.716073, 9.915965, 15.009182], [2.713942, 9.937534, 18.116371], [2.733831, 9.936115, -0.058227], [4.303053, 0.036044, 10.373981], [4.299278, 0.008836, 13.456773], [4.298058, 0.012219, 16.56619], [4.304714, 0.0428, 19.677181], [1.505888, 3.83312, 13.441087], [1.491757, 3.828511, 16.56619], [1.55482, 3.860617, 19.801332], [4.24541, 3.975674, 10.160923], [4.348835, 3.939743, 13.437582], [4.354042, 3.953221, 16.56619], [4.227195, 3.974636, 19.879333], [-1.255795, 7.967142, 13.44912], [-1.255547, 7.968567, 16.56619], [-1.300166, 7.913414, 19.673925], [1.280467, 8.014466, 10.322679], [1.284945, 8.052843, 13.451641], [1.29488, 8.059449, 16.56619], [1.295545, 8.026954, 19.673476], [-1.465002, 11.796237, 13.462842], [-1.4658, 11.780909, 16.56619], [-1.440683, 11.835331, 19.650894], [3.008189, 4.08248, 11.850541], [2.986466, 4.070566, 15.009182], [3.005921, 4.063388, 18.168169], [-0.102498, 7.852783, 11.880288], [-0.081876, 7.893461, 15.009182], [-0.094653, 7.859587, 18.13972], [-0.113701, 7.846197, -0.022501], [1.328749, 1.857563, 10.369], [1.296632, 1.822699, 13.460251], [1.287049, 1.800405, 16.56619], [1.323109, 1.85847, 19.681567], [1.513917, 10.006415, 13.459365], [1.520232, 10.016515, 16.56619], [1.517519, 10.012828, 19.659794], [4.326821, 1.018257, 11.922062], [4.311477, 0.996902, 15.009182], [4.326529, 1.00707, 18.115463], [-1.483316, 10.801548, 11.920581], [-1.484358, 10.798468, 15.009182], [-1.478586, 10.804057, 18.123139], [-1.47478, 10.840817, -0.045785], [0.002716, 4.904556, 10.330398], [0.035057, 4.948503, 13.462401], [0.034155, 4.96661, 16.56619], [-0.004516, 4.884131, 19.709399], [2.913488, 7.176941, 13.4672], [2.917659, 7.170362, 16.56619], [2.887408, 7.061344, 19.683947]]}}, "run_times": ["r²SCAN relaxation of a strained layer in the DFT code, 2 runs (20 atoms): 41 to 55 s each on 16 vCPUs (AMD EPYC).", "r²SCAN bands and permittivity of a strained layer in the DFT code, 2 runs (20 atoms): 255 to 321 s each on 16 vCPUs (AMD EPYC).", "r²SCAN, HSE06, dielectric-dependent hybrid and spin–orbit levels of a strained layer in the DFT code, 2 runs (20 atoms): 89 to 111 s each on 16 vCPUs (AMD EPYC, Intel Xeon).", "r²SCAN relaxation of the superlattice (140 atoms): 169 s on 16 vCPUs (Intel Xeon)."]}